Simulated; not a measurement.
{"formula": "Ga3AlN4", "space_group": "Pm", "property": "point defect", "of": {"defect": "N on Al's site"}, "method": {"name": "DD-RSH-CAM supercell at one k-point, with the atoms held where r²SCAN left them after a search in PBEsol, and corrected for its size", "program": "VASP 6.6.1, with our DFT code for the band gap and the permittivities, and pydefect 0.10.1 for the correction", "known_error": "This sort of defect wasn't checked systematically, but donors' levels deeper than 0.1 eV were 0.4 eV from measured ones on average, and anion vacancies' 0.2 eV."}, "notes": ["Charges from +2 to −2 were calculated, in a supercell of 64 atoms whose images lie 9.8 Å apart. There, at one mean-value k-point, away from Γ, VASP relaxed 17 defect structures with PBEsol, and then, with r²SCAN, the best at each charge that the defect held. A relaxation stops, often at its first step in the second functional, once it is predicted to gain under 4 meV more in the first or 8 meV in the second, and that gain is counted. One that runs out of steps may have up to 50 meV left. The size correction (after Kumagai and Oba) uses a static permittivity of 9.0 to 10.1 by axis.", "Only the nearest neighbours are listed, so longer bonds may be left out.", "The remaining notes are on the crystal's structure and ground state.", "The gap in r²SCAN is typically 20 to 30% too narrow, by our tests."], "caution": "Some of these results are doubtful; see the notes after them.", "values": {"host_band_gap_eV": 4.25, "stable_charges": [2, 1, 0, -1, -2], "transition_levels": [{"charges": "+2/+1", "above_valence_band_eV": 1.1, "below_conduction_band_eV": 3.15}, {"charges": "+1/0", "above_valence_band_eV": 2.37, "below_conduction_band_eV": 1.88}, {"charges": "0/-1", "above_valence_band_eV": 2.49, "below_conduction_band_eV": 1.76}, {"charges": "-1/-2", "above_valence_band_eV": 4.11, "below_conduction_band_eV": 0.14}]}, "structure": {"cell": {"a": 5.139, "b": 3.163, "c": 5.477, "beta": 90.04}, "sites": [["Ga", "1a", 0, 0, 0], ["Ga", "1a", 0.4994, 0, 0.6653], ["Ga", "1b", 0.0001, 0.5, 0.4964], ["Al", "1b", 0.4987, 0.5, 0.1642], ["N", "1a", 0.3819, 0, 0.0055], ["N", "1a", 0.879, 0, 0.6653], ["N", "1b", 0.3798, 0.5, 0.4909], ["N", "1b", 0.8675, 0.5, 0.1642]], "relaxed_in": "r²SCAN", "starting_structure": "a calculated one from the Materials Project"}, "ground_state": {"method": "r²SCAN", "program": "our DFT code", "energy_above_hull_meV_per_atom": 4, "magnetic_order": "none"}, "notes_on_the_results": {"notes": ["VASP then ran DD-RSH-CAM on five of the defect's structures and on the perfect cell, with the atoms held. Those are the states that were stable in r²SCAN or might become so, and the hybrid hasn't tested any other charge. The valence-band top is the perfect cell's highest level, moved by r²SCAN's step from its k-point to the true top, and the gap of 4.3 eV is DD-RSH-CAM's by our DFT code. DD-RSH-CAM's share of exact exchange falls from 100% at short range to 20% at long range, which is the inverse of the crystal's electronic permittivity, and is half way between at 0.3 Å.", "As the Fermi level rises through the gap, the defect's charge goes from +2 to +1, then 0, then −1, then −2. (+2/+1) lies 1.10 eV above the valence-band top and 3.15 eV below the conduction-band bottom. (+1/0) lies 2.37 eV above the valence-band top and 1.88 eV below the conduction-band bottom. (0/−1) lies 2.49 eV above the valence-band top and 1.76 eV below the conduction-band bottom. (−1/−2) lies 4.11 eV above the valence-band top and 0.14 eV below the conduction-band bottom.", "Counting from the valence-band top, the study from r²SCAN's energies, in HSE06's gap of 3.7 eV, has (+2/+1) at 0.63 eV; (+1/0) at 1.98 eV; (0/−1) at 2.15 eV; (−1/−2) at 3.49 eV. That puts (+2/+1) 3.08 eV, (+1/0) 1.73 eV, (0/−1) 1.57 eV and (−1/−2) 0.23 eV below HSE06's conduction-band bottom.", "At a charge of +2, it has 4 N at 1.52 to 1.61 Å, where Al had 4 N at 1.90 Å. At a charge of +1, with one unpaired electron and 76% of the atoms' spin on two N, it has 3 N at 1.48 Å, where Al had 4 N at 1.90 Å (of which 1 N is now 2.49 Å away), and lies 0.4 Å off the site. At a charge of 0, it has 3 N at 1.52 to 1.56 Å, where Al had 4 N at 1.90 Å (of which 1 N is now 2.64 Å away), and lies 0.3 Å off the site. At a charge of −1, with one unpaired electron and 76% of the atoms' spin on one N, it has 2 N at 1.48 Å, where Al had 4 N at 1.90 Å (of which 2 N are now 2.67 to 2.83 Å away), and lies 0.6 Å off the site, and one N atom has moved 0.8 Å away from the defect's site. At a charge of −2, it has 2 N at 1.56 Å, where Al had 4 N at 1.90 Å (of which 2 N are now 2.84 to 3.09 Å away), and lies 1.0 Å off the site, and one N atom has moved 0.9 Å away from the defect's site.", "At a charge of +1, DD-RSH-CAM leaves a force of 0.8 eV/Å, net of any in the perfect cell, on an atom, so that state might gain up to some tenths of an eV by relaxing.", "That near the conduction-band bottom, and at so high a charge, (−1/−2) may not lie in the gap at all, given the error of the correction for the cell's size.", "The charge 0 is stable by only 0.06 eV, which is within this method's error, so it may not be stable at all.", "The remaining notes are on the crystal's structure and ground state.", "An estimate puts this formula's other structure higher. It rests on a stored DFT result in our DFT code's r²SCAN."]}, "run_times": {"this_property": ["Our DFT code, r²SCAN DFPT permittivity and Born charges with their ground state (8 atoms, 168 k-points, further k-points of its own for the field's response): 1.9 min on 4 vCPUs (AMD EPYC 7571).", "Our DFT code, RPA@r²SCAN dielectric matrix at one q-point with its ground state (8 atoms, 4 k-points, 799 empty bands, 150 eV screening cutoff): 26 s on 4 vCPUs (Intel Xeon).", "Our DFT code, DD-RSH-CAM single point (8 atoms, 108 k-points): 16 s on 16 vCPUs (AMD EPYC).", "Our DFT code, DD-RSH-CAM's screened stand-in single point with band energies (8 atoms, 108 k-points, bands at 1 k-point): 38 s on 16 vCPUs (AMD EPYC).", "Our DFT code, r²SCAN single point (8 atoms, 90 k-points): 5 s on 4 vCPUs (AMD EPYC 9R45).", "Our DFT code, HSE06 single point with band energies (8 atoms, 108 k-points, bands at 1 k-point): 26 s on 16 vCPUs (Intel Xeon).", "Our DFT code, r²SCAN single point with band energies (8 atoms, 216 k-points, bands at 4 k-points): 6 s on 4 vCPUs (AMD EPYC 9R45).", "Our DFT code, r²SCAN DFPT Γ-point phonons, permittivity and Born charges with their ground state (8 atoms, 168 k-points, further k-points of its own for the field's response): 50 s on 4 vCPUs (Intel Xeon Platinum 8488C).", "pydefect, finite-size charge corrections, 20 runs: 2 s each on 4 vCPUs, summing to 40 s.", "Its runs, timed or not, include those on the perfect crystal, and the semilocal search for the defect's structures."]}}